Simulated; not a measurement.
{"formula": "Mn4Nb2O9", "space_group": "P-3c1", "property": "relaxed structure and ground state", "method": {"name": "revPBE", "program": "dft", "in_general": "The crystal is relaxed with density functional theory in a plane-wave PAW code, using revPBE, a GGA functional, with spin. DFT starts from a learned potential's guess (PET-MAD or PET-OMat) where that lies near the starting structure, and from the starting structure too where the guess goes far. A few collinear magnetic orders are tried wherever a moment survives, and the relaxation keeps the starting symmetry unless such an order lowers it. All this is at 0 K, for perfectly ordered crystals, without zero-point energy, spin–orbit coupling, a Hubbard U or long-range dispersion forces."}, "values": {"volume_Å3_per_atom": 12.01, "density_g_per_cm3": 5.07, "formation_energy_eV_per_atom": -1.897, "band_gap_eV": 1.58, "least_direct_gap_eV": 1.61, "magnetic_order": "antiferromagnetic", "net_spin_moment_μB_per_formula_unit": 0.0, "largest_atomic_spin_moment_μB": 4.03}, "structure": {"cell": {"a": 5.343, "c": 14.567}, "sites": [["Mn", "4d", "1/3", "2/3", 0.0162], ["Mn", "4d", "1/3", "2/3", 0.2985], ["Nb", "4c", 0, 0, 0.142], ["O", "6f", 0.2813, 0, 0.25], ["O", "12g", 0.0212, 0.3336, 0.9146]], "relaxed_in": "revPBE", "starting_structure": "a measured one from the Crystallography Open Database", "before_relaxation": {"space_group": "P-3c1", "cell": {"a": 5.329, "c": 14.315}, "sites": [["Mn", "4d", "1/3", "2/3", 0.019], ["Mn", "4d", "1/3", "2/3", 0.3034], ["Nb", "4c", 0, 0, 0.1426], ["O", "6f", 0.276, 0, 0.25], ["O", "12g", 0.028, 0.336, 0.914]]}}, "measured": ["Measured at an unlisted temperature: a = 5.329 Å and c = 14.315 Å (Rohweder and Müller-Buschbaum, Journal of the Less Common Metals, 1988; COD 2002395). The relaxed volume is 2.3% larger. In the measured cell, the relaxed fractional coordinates put every atom within 0.07 Å of its measured place."], "notes_on_the_results": {"notes": ["Relaxed Mn₄Nb₂O₉: space group P-3c1, 30 atoms in the primitive cell, 12.01 Å³ per atom, 5.07 g/cm³", "Neighbours: Mn1 has 6 O (3 at 2.15 and 3 at 2.27 Å) [MnO₆ octahedron, angles 82 to 100°]. Mn2 has 6 O (3 at 2.06 and 3 at 2.42 Å) [MnO₆ octahedron, uneven bonds, angles 76 to 109°]. Nb has 6 O (3 at 1.92 and 3 at 2.18 Å) [NbO₆ octahedron, uneven bonds, angles 73 to 103°]. O1 has 2 Mn at 2.06 Å and 2 Nb at 2.18 Å. O2 has 1 Nb at 1.92 Å and 3 Mn (1 at 2.15, 1 at 2.27 and 1 at 2.42 Å). The shortest Mn–Mn distance is 3.12 Å, Nb–Nb 3.15 Å and Mn–Nb 3.20 Å.", "Formation energy: −1.897 eV per atom, from α-Mn (space group I-43m, taken as ferrimagnetic, unlike the real metal), bcc Nb (space group Im-3m) and O₂ molecules.", "Magnetism: antiferromagnetic, with no net moment. Spins are opposed in all of the Mn1–Mn1 pairs at 3.12 Å and in none of the Mn1–Mn2 pairs at 3.17 Å. The spins form alternating (100) layers, 1.5 to 3.1 Å apart. The moments within atomic spheres, whose radii are about 0.4 of each atom's shortest bond and so grow with it, are Mn1 ±4.03, Mn2 ±3.92 μB.", "This is the lowest state found from 52 collinear starts. On the structure relaxed from parallel spins, rougher runs with fewer k-points give the states these energies in meV per Mn, by the share of pairs that are opposed: this order (all of Mn1–Mn1 at 3.16 Å, none of Mn1–Mn2 at 3.16 Å and all of Mn2–Mn2 at 6.55 Å), −93; all of Mn1–Mn1 at 3.16 Å, half of Mn1–Mn2 at 3.16 Å and all of Mn2–Mn2 at 6.55 Å, −86; all of Mn1–Mn1 at 3.16 Å, half of Mn1–Mn2 at 3.16 Å and none of Mn2–Mn2 at 6.55 Å, −86; parallel, 0. With each relaxed and with the full k-points, this state lies 100 meV per Mn below parallel spins. The list leaves out further states, from −79 up.", "Band gap (revPBE): 1.58 eV, indirect, from Γ to M. The least direct gap is 1.61 eV, at M."]}, "run_times": {"this_calculation": ["The learned potential PET-OMat, first guess at the structure, which DFT may not use (30 atoms): 15 s on 4 vCPUs (Intel Xeon).", "revPBE single point, 46 runs (30 atoms, spin-polarised): from 8 s to 36 s (both of those: 50 k-points, light settings) on 4 vCPUs, summing to 15 min.", "revPBE single point, 11 runs (spin-polarised): from 11 s (30 atoms, 144 k-points) to 50 s (60 atoms, 36 k-points, light settings) on 16 vCPUs, summing to 4.4 min.", "revPBE relaxation, 2 runs (30 atoms, spin-polarised): 11 s (36 k-points, 7 steps) and 16 s (72 k-points, 6 steps) on 16 vCPUs (AMD EPYC).", "revPBE single point with band energies, 2 runs (30 atoms, 144 k-points, spin-polarised): 16 s (bands at 11 k-points) and 26 s (bands at 48 k-points) on 16 vCPUs (AMD EPYC).", "Together these used 2.5 vCPU-hours."]}}